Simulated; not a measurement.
{"formula": "Sr2SnS3F2", "space_group": "Pnma", "property": "the gap, split-off energies, and Rashba and valley splittings of an insulator", "method": {"name": "a study of the band edges with spin–orbit coupling, starting from the crystal as relaxed in r²SCAN", "program": "dft", "settings": {"functional": "r2SCAN"}, "run_in": "r²SCAN with spin–orbit coupling", "as_run": ["The DFT code calculated the crystal again in r²SCAN with spin–orbit coupling, self-consistently and with no atom moved."], "in_general": "The DFT code finds the band edges self-consistently with spin–orbit coupling, on the ground state's structure. A Rashba or other linear coefficient is half the slope at which the spins' branches part, from where time reversal joins them. In r²SCAN, split-off energies lie typically 5% under the measurements in Carrier and Wei (arXiv:cond-mat/0403409). One giant Rashba splitting matches Sakano's photoemission (arXiv:1205.3005). The gaps are too narrow. The DFT code gives the levels and spins. Our own scripts take their differences and slopes, and take the crystal field out of a split-off energy by Hopfield's model."}, "notes": ["The DFT code calculated the crystal again in r²SCAN with spin–orbit coupling, self-consistently and with no atom moved.", "The crystal has an inversion, which with time reversal keeps every level twofold, so no band's spins are split."], "structure": {"cell": {"a": 5.967, "b": 18.898, "c": 5.975}, "sites": [["Sr", "8d", 0.2469, 0.073, -0.0024], ["Sn", "4c", 0.343, 0.25, 0.5727], ["S", "4c", 0.2511, 0.25, -0.0238], ["S", "8d", 0.2571, 0.6326, -0.0137], ["F", "8d", 0.0008, 0.4997, 0.2525]], "relaxed_in": "r²SCAN", "starting_structure": "a measured one from the Crystallography Open Database"}, "values": {"band_gap_with_spin–orbit_coupling_in_r²SCAN_in_eV": 2.52, "split-off_energy_of_the_valence_edge_in_r²SCAN_in_eV": null, "spin_splitting_at_the_valence_edge_in_r²SCAN_in_meV": 0, "linear_coefficient_of_the_valence_edge's_spin_splitting_in_r²SCAN_in_eV_Å": 0, "share_of_Rashba's_pattern_in_the_valence_edge's_spins_in_r²SCAN_in_%": 0, "share_of_the_valence_edge's_spins_on_one_axis_in_r²SCAN_in_%": null, "overall_share_of_the_valence_edge's_spins_on_one_axis_in_r²SCAN_in_%": null, "split-off_energy_of_the_conduction_edge_in_r²SCAN_in_eV": null, "spin_splitting_at_the_conduction_edge_in_r²SCAN_in_meV": 0, "linear_coefficient_of_the_conduction_edge's_spin_splitting_in_r²SCAN_in_eV_Å": 0, "share_of_Rashba's_pattern_in_the_conduction_edge's_spins_in_r²SCAN_in_%": 0, "share_of_the_conduction_edge's_spins_on_one_axis_in_r²SCAN_in_%": null, "overall_share_of_the_conduction_edge's_spins_on_one_axis_in_r²SCAN_in_%": null, "valley_splitting_of_the_valence_edge_in_r²SCAN_in_meV": 0}, "notes_on_the_results": {"notes": ["Band gap with the coupling: 2.52 eV, direct, at Γ, against 2.53 eV without it.", "Without the coupling, neither edge is a threefold level that lies clear of the other bands, so no split-off energy is given."]}, "run_times": {"this_calculation": ["r²SCAN+SOC single point with band energies (32 atoms, 16 k-points, with a search for the band edges over many further k-points): 32 s on 16 vCPUs (AMD EPYC)."]}}